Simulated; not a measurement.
{"formula": "Y2MnRh3Ge4", "space_group": "P-4m2", "property": "Bader charges", "method": {"name": "r²SCAN, with Bader's analysis of the density", "program": "our DFT code", "known_error": "In our tests on over 100 crystals, our DFT code's and VASP's mean charges of an element differed by 0.01 e in the median, and by about 0.3 e at most, in perchlorates, where our DFT code's match a calculation with all the electrons."}, "notes": ["Sites are numbered by element in the order of the structure's list, and are given only where an element's atoms differ by 0.05 e or more.", "A Bader charge is not an oxidation state: in a salt it's usually smaller, and in an alloy it also counts how the atoms share the space.", "Our own script averages the atoms' charges, and gives any maximum of the density on a bond between two like atoms of a non-metal or metalloid to those atoms.", "Electrons between the atoms, as in an electride, count as an atom's unless the density has a maximum there.", "The remaining notes are on the crystal's structure and ground state.", "r²SCAN can give a metal moments that are too large, or that the real one lacks, and can choose the wrong order."], "structure": {"cell": {"a": 4.135, "c": 10.38}, "sites": [["Y", "2g", 0, 0.5, 0.2557], ["Mn", "1a", 0, 0, 0], ["Rh", "1b", 0.5, 0.5, 0], ["Rh", "2g", 0, 0.5, 0.6256], ["Ge", "1c", 0.5, 0.5, 0.5], ["Ge", "1d", 0, 0, 0.5], ["Ge", "2g", 0, 0.5, 0.8591]], "relaxed_in": "r²SCAN", "starting_structure": "a calculated one from the Alexandria database"}, "values": {"mean_charges_e": {"Y": 1.78, "Mn": 0.55, "Rh": -1.06, "Ge": -0.23}, "charges_of_unlike_sites_e": {"Rh1": -0.9, "Rh2": -1.14, "Ge1": 0.11, "Ge2": 0.13, "Ge3": -0.59}, "mean_basin_volumes_Å3": {"Y": 15.6, "Mn": 13.6, "Rh": 20.8, "Ge": 17.6}}, "ground_state": {"method": "r²SCAN", "program": "our DFT code", "energy_above_hull_meV_per_atom": 72, "magnetic_order": "antiferromagnetic"}, "run_times": {"this_property": ["Our DFT code, r²SCAN single point with Bader charges (20 atoms, 240 k-points, spin-polarised): 78 s on 16 vCPUs (AMD EPYC)."]}}